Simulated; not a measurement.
{"formula": "FeCu2Zn", "space_group": "P4mm", "property": "orbital make-up of the electronic states", "method": {"name": "r²SCAN, with Löwdin's projections of the states", "program": "our DFT code", "known_error": "In our tests on 61 crystals, our DFT code and VASP agreed within 0.05 eV on a centre and 1 point on a share nine times in ten, but another choice of orbitals often changes a share by 10 to 60% of itself, and typically moves a centre by 0.1 eV, or by 0.3 for an early metal's d and 0.7 for a metal's p."}, "notes": ["Our DFT code projects the states on free atoms' orbitals, made orthogonal by Löwdin's method, and our own script averages over energy, so counts and shares are approximate.", "A shell's centre is the mean energy of the middle 80% of its filled states, over all its element's atoms, and its marks are the means around their 10% and 90% points. Its count includes its share of the bonds, so a formally empty shell has one too.", "In our tests against measurement (in arXiv:1505.05245 and arXiv:2007.11150), r²SCAN put the d states of Zn and Cd 1.6 to 3.2 eV too high.", "Energies are from the Fermi level, and states are counted down to −12 eV, or −17 for Zn 3d. A shell may have gaps between its marks, so its centre is a mean and needn't be a level. Weight in a distant band can pull a mark far out, and the centre too.", "Densities of states are of both spins, and are converged to about 5%, except beside narrow peaks and in dips. Those at the Fermi level are averaged over about 0.1 eV, so beside a steep edge they take in its tail.", "The remaining notes are on the crystal's structure and ground state.", "r²SCAN puts the magnetic metals Cr, Fe and Co too low in energy beside many of their compounds, so one that has been made can seem unstable, most of all where that element is among its competing phases.", "r²SCAN can give a metal moments that are too large, or that the real one lacks, and can choose the wrong order."], "caution": "Some of these results are doubtful; see the notes after them.", "structure": {"cell": {"a": 2.565, "c": 7.326}, "sites": [["Fe", "1a", 0, 0, 0], ["Cu", "1a", 0, 0, 0.4893], ["Cu", "1b", 0.5, 0.5, 0.2481], ["Zn", "1b", 0.5, 0.5, 0.7411]], "relaxed_in": "r²SCAN", "starting_structure": "a calculated one from the Alexandria database"}, "values": {"filled_shells": {"Fe 3d": {"electrons_per_atom": 6.8, "centre_eV": -2.76, "lower_mark_eV": -4.7, "upper_mark_eV": -0.7}, "Cu 3d": {"electrons_per_atom": 9.8, "centre_eV": -3.17, "lower_mark_eV": -4.6, "upper_mark_eV": -2.0}, "Zn 3d": {"electrons_per_atom": 10.0, "centre_eV": -7.74, "lower_mark_eV": -8.3, "upper_mark_eV": -7.0}}, "states_at_the_fermi_level_per_eV_per_atom": 0.37, "mean_states_per_eV_per_atom_in_ranges_from_the_fermi_level": {"−1.5 to 0 eV": 0.56, "−0.3 to 0 eV": 0.45, "0 to 0.3 eV": 0.34, "0 to 1.5 eV": 0.42}, "shares_at_the_fermi_level_percent": {"Fe 3d": 42, "Cu 3d": 14, "Zn 3d": 1, "the rest": 43}, "states_at_the_fermi_level_per_eV_per_atom_of_its_element": {"Fe 3d": 0.63, "Cu 3d": 0.1, "Zn 3d": 0.01}}, "ground_state": {"method": "r²SCAN", "program": "our DFT code", "energy_above_hull_meV_per_atom": 80, "magnetic_order": "ferromagnetic"}, "notes_on_the_results": {"notes": ["Within 1.5 eV of the Fermi level the density of states, per eV and atom and averaged over about 0.1 eV, is highest (0.68) at −1.20 eV. Within 1.5 eV of the Fermi level it is lowest (0.32) at +1.10 eV.", "The rest of the states lies in shells that aren't named, such as most elements' outer s, or in no orbital, as between the atoms. At the Fermi level it is so large that the named shells are a poor description. Most metals' empty p shells aren't projected on, so their neighbours' counts and shares take in part of that weight."]}, "run_times": {"this_property": ["Our DFT code, r²SCAN single point with density of states (4 atoms, 980 k-points, 5,625-point k-mesh for the density of states, spin-polarised): 2.4 min on 4 vCPUs (Intel Xeon)."]}}